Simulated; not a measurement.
{"formula": "Ba3CoC4", "space_group": "C2/m", "property": "magnetic moments under pressure", "method": {"name": "r²SCAN, from cells of slightly less and more volume with the shape and atoms relaxed, at 0 K", "program": "dft", "known_error": "In our tests of r²SCAN on three strongly magnetic metals, the net moment's fall with pressure was within 12% of the measured one in two of them, but three times too small in YFe₂, and in 29 crystals whose d ln m/d ln V was 1 or more, another meta-GGA found no magnetic order in half, and typically differed by a factor of two in the rest."}, "notes": ["The remaining notes are on the crystal's structure and ground state.", "r²SCAN puts the magnetic metals Cr, Fe and Co too low in energy beside many of their compounds, so one that has been made can seem unstable, most of all where that element is among its competing phases.", "r²SCAN can give a metal moments that are too large, or that the real one lacks, and can choose the wrong order."], "structure": {"cell": {"a": 16.881, "b": 4.058, "c": 5.015, "beta": 99.79}, "sites": [["Ba", "2a", 0, 0, 0], ["Ba", "4i", 0.1709, 0, 0.7129], ["Co", "2d", 0, 0.5, 0.5], ["C", "4i", 0.347, 0, 0.7716], ["C", "4i", 0.4092, 0, 0.6517]], "relaxed_in": "r²SCAN", "starting_structure": "a calculated one from the Alexandria database"}, "values": {"log_moment_slope_with_log_volume": 0.91, "hydrostatic_bulk_modulus_GPa": 39.7}, "ground_state": {"method": "r²SCAN", "program": "dft", "energy_above_hull_meV_per_atom": 42, "magnetic_order": "antiferromagnetic"}, "notes_on_the_results": {"notes": ["With 2% less and more volume (steps of 0.02 in ln V), and the shape and atoms relaxed, in the same magnetic order, the pressure changes by +0.86 and −0.73 GPa, which is a bulk modulus of 39.7 GPa. Each 1% of volume changes a by 0.03%, b by 0.48% and c by 0.54%, and the angles too.", "The integral of the spin density's size, which is 0.20 μB per atom, changes by −2.06% when squeezed and by +1.58% when stretched, so d ln m/d ln V is 0.91."]}, "run_times": {"this_property": ["r²SCAN relaxation in a fixed cell, 7 runs (16 atoms, 288 k-points, spin-polarised): from 18 s (1 step) to 81 s (5 steps) on 16 vCPUs, summing to 6.0 min."]}}